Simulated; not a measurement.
{"formula": "Y6CTe3Se2", "space_group": "C2/m", "property": "relaxed structure and formation energy", "method": {"name": "r²SCAN+rVV10", "program": "dft"}, "notes": ["A learned potential took the relaxation's first steps, and DFT finished it. No distortion of lower symmetry was looked for, except any that an order of spins or orbitals brings, so the crystal may be unstable against one.", "The values with spin–orbit coupling rest on a further run, with no atom moved. All the others leave it out.", "The hull is built from a list of measured and predicted phases of these elements, in the same method. Most of those were relaxed by a learned potential and then loosely by DFT, which in a few left the potential's cell as it was.", "In our tests the cohesive energies of 22 transition metals missed by 0.4 eV per atom on average, and a compound carries its elements' errors in proportion.", "The states at the Fermi level are averaged over about 0.1 eV.", "A label such as Y1 counts that element's sites, in the structure's order.", "Our list of phases has no other structure of this formula, so none was compared."], "structure": {"cell": {"a": 7.096, "b": 12.258, "c": 7.288, "beta": 108.82}, "sites": [["Y", "4i", 0.2257, 0, 0.7892], ["Y", "8j", 0.2159, 0.1491, 0.2022], ["C", "2a", 0, 0, 0], ["Te", "2d", 0, 0.5, 0.5], ["Te", "4h", 0, 0.1764, 0.5], ["Se", "4g", 0, 0.3352, 0]], "relaxed_in": "r²SCAN+rVV10", "before_relaxation": {"source": "a calculated one from the Alexandria database", "space_group": "C2/m", "cell": {"a": 7.139, "b": 12.322, "c": 7.343, "beta": 108.72}, "sites": [["Y", "4i", 0.2249, 0, 0.7899], ["Y", "8j", 0.215, 0.1484, 0.2015], ["C", "2a", 0, 0, 0], ["Te", "2d", 0, 0.5, 0.5], ["Te", "4h", 0, 0.1767, 0.5], ["Se", "4g", 0, 0.3351, 0]]}}, "values": {"formation_energy_eV_per_atom": -1.625, "energy_above_hull_meV_per_atom": 3, "cohesive_energy_eV_per_atom": 5.52, "band_gap_eV": 0.0, "states_at_fermi_level_per_eV_per_atom": 0.4, "unenhanced_sommerfeld_coefficient_mJ_per_K2_per_mol_of_atoms": 0.95, "density_g_per_cm3": 6.01, "volume_Å3_per_atom": 25.0, "magnetic_order": "none", "formation_energy_with_spin_orbit_eV_per_atom": -1.62, "band_gap_with_spin_orbit_eV": 0.0, "states_at_fermi_level_with_spin_orbit_per_eV_per_atom": 0.4, "dimensions_of_bonding": 3, "is_polar": false, "nearest_neighbours_Å": {"Y–C": 2.53, "Y–Se": 2.86, "Y–Te": 3.05}, "neighbours": {"Y1": "1 C at 2.55 Å, 2 Se at 2.88 Å, 3 Te (2 at 3.08 and 1 at 3.30 Å) and 4 Y (2 at 3.54 and 2 at 3.65 Å) [YCSe₂Te₃ octahedron, angles 81 to 97°]", "Y2": "1 C at 2.53 Å, 2 Se at 2.86 and 2.88 Å, 3 Te (2 at 3.05 and 1 at 3.24 Å) and 4 Y at 3.50 to 3.66 Å [YCSe₂Te₃ octahedron, angles 78 to 99°]", "C": "6 Y (4 at 2.53 and 2 at 2.55 Å)", "Te1": "6 Y (4 at 3.05 and 2 at 3.30 Å)", "Te2": "6 Y (2 at 3.05, 2 at 3.08 and 2 at 3.24 Å)", "Se": "6 Y (2 at 2.86 and 4 at 2.88 Å)"}, "lowest_mixture_of_other_formulas": [{"formula": "YTe", "space_group": "P6_3/mmc", "share_of_atoms": 0.5, "formation_energy_eV_per_atom": -1.578, "structure_is_by_analogy": true}, {"formula": "Y3CSe2", "space_group": "Fddd", "share_of_atoms": 0.5, "formation_energy_eV_per_atom": -1.679, "structure_is_by_analogy": true}], "energy_above_that_mixture_meV_per_atom": 3}, "notes_on_the_results": {"notes": ["Through its 1 C, 3 Te and 2 Se, each Y shares edges with 12 Y, and corners with 6 Y (Y–C/Se/Te–Y 167 to 180°).", "The formation energy is relative to hcp Y (ferromagnetic in r²SCAN+rVV10, unlike the real metal; the moments lower that metal by about 40 meV per Y atom), graphite, trigonal Te and trigonal Se.", "The YTe in the mixture lies 35 meV per atom below a measured form, which is in space group Fm-3m (COD 9008769).", "The relaxed crystal is itself among the listed phases, one from Alexandria.", "No lower state came from starting with parallel spins."], "on_the_method": {"known_error": "On compounds with a large volume per atom in our tests, it missed measured formation enthalpies by 0.06 eV per atom and volumes by 1.7% on average. Its competing phases and elements may have used any of our builds. Put on one zero, their energies agreed within 0.13 meV per atom in nine of ten, but about one magnetic run in fifty ended in another state."}}, "run_times": {"relaxation_and_ground_state": ["The learned potential PET-MAD, first guess at the structure, which DFT may not use (12 atoms): 13 s on 4 vCPUs (AMD EPYC).", "r²SCAN+rVV10 single point (12 atoms, 32 k-points, spin-polarised): 30 s on 4 vCPUs (AMD EPYC).", "r²SCAN+rVV10 single point, 4 runs (12 atoms): from 8 s (5×5×5 k-mesh, light settings) to 16 s (5×5×5 k-mesh, spin-polarised, light settings) on 16 vCPUs (AMD EPYC), summing to 47 s.", "r²SCAN+rVV10 relaxation (12 atoms, 135 k-points, 5 steps): 17 s on 16 vCPUs (AMD EPYC).", "r²SCAN+rVV10 single point with band energies (12 atoms, 180 k-points, bands at 227 k-points): 21 s on 16 vCPUs (AMD EPYC).", "r²SCAN+rVV10 single point with density of states (12 atoms, 4×4×4 k-mesh, 8×8×8 k-mesh for the density of states): 13 s on 16 vCPUs (AMD EPYC).", "r²SCAN+rVV10+SOC single point with density of states (12 atoms, 4×4×4 k-mesh, 8×8×8 k-mesh for the density of states): 43 s on 16 vCPUs (AMD EPYC).", "Together these used 40 vCPU-minutes."]}}